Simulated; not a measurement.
{"formula": "AgPb4O4Cl", "space_group": "P4/n", "property": "one free layer's structure and bands, and the energy to peel it off the crystal", "method": {"name": "r²SCAN+rVV10, with HSE06 for the gap that is marked so", "program": "dft", "known_error": "In our tests its exfoliation energies lay within the wide scatter of measurements for three crystals and 35% under the one measurement for a fourth, the gaps of 11 monolayers were on average a fifth narrower than tunnelling spectra give on a substrate (which itself narrows them), and the ionisation energies of three dichalcogenides were within 0.15 eV of the usual values on a substrate, so that with the narrow gaps their affinities came out 0.4 to 0.6 eV too large, while wide-gap BN's ionisation energy was 1.5 eV too small. Those tests were all without HSE06."}, "notes": ["Here k is in the reciprocal vectors of the layer's cell.", "The layer's other figures leave out spin–orbit coupling.", "The layer was relaxed with about 14 Å of vacuum between its images, keeping its symmetry, and wasn't tested for distortions or unstable vibrations. Its cell is converged to about 0.3% by its stress, with any steps made between relaxations in fixed cells.", "The space group and the ground state are the bulk crystal's, as are the sizes of the errors in the later notes, though their warnings about the method hold for the layer too.", "The remaining notes are on the crystal's structure and ground state.", "r²SCAN+rVV10 puts Cu's and Ag's filled d levels too high, so such a compound's gap is typically 0.8 to 1.5 eV too narrow, and can close.", "With spin–orbit coupling a gap in r²SCAN+rVV10 is usually too narrow, so it needn't be nearer the real one than the gap without."], "caution": "Some of these results are doubtful; see the notes after them.", "values": {"exfoliation_energy_meV_per_Å2": 36.4, "exfoliation_energy_meV_per_atom": 121, "layer_band_gap_eV": 3.15, "layer_gap_is_direct": null, "layer_least_direct_gap_eV": 3.21, "layer_least_direct_gap_at": "a point 0.1 of the way from Γ to X", "layer_band_gap_hse06_eV": 3.81, "layer_band_gap_with_spin_orbit_eV": 3.04, "layer_ionisation_energy_eV": 5.83, "layer_electron_affinity_eV": 2.68, "layer_magnetic_order": "none", "layer_thickness_between_outermost_nuclei_Å": 5.73, "layer_strain_when_freed_percent": -0.7, "layer_spacing_in_the_crystal_Å": 6.25, "shortest_contact_between_layers_Å": 3.29}, "structure": {"free_layer": {"layer_group_in_its_standard_setting": "p4/n", "cell": {"a": 8.102, "b": 8.102, "gamma": 90.0}, "columns": ["element", "x", "y", "height_Å"], "atoms": [["Ag", 0.5, 0.5, -0.375], ["Ag", 0.0, 0.0, 0.375], ["Pb", 0.1578, 0.3259, -1.463], ["Pb", 0.3259, 0.8422, -1.463], ["Pb", 0.6741, 0.1578, -1.463], ["Pb", 0.8422, 0.6741, -1.463], ["Pb", 0.1741, 0.6578, 1.463], ["Pb", 0.3422, 0.1741, 1.463], ["Pb", 0.6578, 0.8259, 1.463], ["Pb", 0.8259, 0.3422, 1.463], ["O", 0.0923, 0.7354, -0.581], ["O", 0.2646, 0.0923, -0.581], ["O", 0.7354, 0.9077, -0.581], ["O", 0.9077, 0.2646, -0.581], ["O", 0.2354, 0.4077, 0.581], ["O", 0.4077, 0.7646, 0.581], ["O", 0.5923, 0.2354, 0.581], ["O", 0.7646, 0.5923, 0.581], ["Cl", 0.5, 0.5, -2.867], ["Cl", 0.0, 0.0, 2.867]], "relaxed_in": "r²SCAN+rVV10"}, "bulk_crystal": {"origin_choice": 2, "cell": {"a": 8.156, "c": 6.251}, "sites": [["Ag", "2c", 0.25, 0.25, 0.0873], ["Pb", "8g", 0.063, 0.603, 0.2357], ["O", "8g", 0.0069, 0.8412, 0.081], ["Cl", "2c", 0.25, 0.25, 0.4943]], "relaxed_in": "r²SCAN+rVV10", "starting_structure": "a measured one from the Crystallography Open Database"}}, "ground_state": {"method": "r²SCAN+rVV10", "program": "dft", "energy_above_hull_meV_per_atom": 11, "magnetic_order": "none"}, "notes_on_the_results": {"notes": ["The layer's gap comes out indirect, with its valence top at a point near k = (0.47, 0.27) and its conduction bottom at Γ, but by under 0.1 eV, too little for the method to settle.", "In HSE06, by the DFT code, at the same positions and without spin–orbit coupling, the layer's gap is 3.81 eV, direct or nearly so. The crystal's gap in HSE06 is 3.02 eV.", "In the DFT code's r²SCAN+rVV10, the layer's gap is 3.04 eV with spin–orbit coupling and 3.15 eV without.", "The shortest contact between the crystal's layers is Pb–Cl, which may be partly a chemical bond, unlike those in the van der Waals crystals of our tests."]}, "run_times": {"this_property": ["r²SCAN+rVV10 single point, 5 runs (20 atoms): from 14 s (45 k-points) to 20 s (9 k-points, cell with vacuum) on 4 vCPUs (AMD EPYC), summing to 85 s.", "r²SCAN+rVV10 single point, 5 runs (20 atoms, 45 k-points): 10 to 17 s each on 16 vCPUs (AMD EPYC), summing to 61 s.", "r²SCAN+rVV10 relaxation in a fixed cell, 3 runs (20 atoms, 9 k-points, cell with vacuum): from 10 s to 16 s (both of those: 5 steps) on 16 vCPUs (AMD EPYC), summing to 40 s.", "r²SCAN+rVV10 single point with band energies, 6 runs (20 atoms, cell with vacuum): from 24 s (9 k-points, bands at 36 k-points) to 34 s (8 k-points, bands at 41 k-points) on 16 vCPUs, summing to 2.9 min.", "HSE06 single point with band energies (20 atoms, 4 k-points, bands at 2 k-points, cell with vacuum): 33 s on 32 vCPUs (AMD EPYC).", "HSE06 single point with band energies (20 atoms, 36 k-points, bands at 3 k-points): 39 s on 16 vCPUs (AMD EPYC).", "r²SCAN+rVV10+SOC single point with band energies, 2 runs (20 atoms, 9 k-points, cell with vacuum): 48 s (with a search for the band edges over many further k-points) and 72 s (bands at 13 k-points) on 16 vCPUs.", "Together these used 2.3 vCPU-hours."]}}